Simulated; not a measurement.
{"formula": "Y3Al5O12", "space_group": "Ia-3d", "property": "a dopant's or impurity's charge states, levels and formation energy", "of": {"defect": "Se on O's site"}, "series": ["Guests on O's site in Y3Al5O12 (Ia-3d)", "Se on O's site in different crystals"], "results": {"r²SCAN": {"method": {"name": "r²SCAN supercell at one k-point, searched from several starting structures in PBEsol, corrected for its size, and set against HSE06's band edges, with the energies of the states that are stable or nearly so from a larger supercell of 160 atoms", "program": "VASP 6.6.1 for the supercells and the alignment of the band edges, and our DFT code for the host's permittivities, gap in HSE06 and competing phases, with our own scripts for the search, the relaxations and the size correction", "known_error": "As it's run here, against 16 measured levels of s and p elements on a site (12 in Si or Ge), this method was 0.09 eV off on average, or 7% of the gap (34% at worst), where guessing mid-gap is 31% off. That passed our mark. It gave no value for 2 more. The tests of the method as it's run here weren't blind: the calculation, and our rules for which values count, were refined after results on those cases had been seen, though nothing was fitted to them. Formation energies were checked only for 8 interstitial 3d metals in Si, and were 0.43 eV (16%) from measured ones on average, and mostly too low.", "formation_energies": "They are VASP's, all lowered by 0.14 eV, which is our DFT code's difference from it on single points at a charge of 0, each with its own elements. That is because VASP's PAW files here are lighter. At a charge of +6 the shifted energy still lies about 0.19 eV above our DFT code's."}, "values": {"host_band_gap_in_HSE06_eV": 6.25, "stable_charges": [6, 4, 2, 1, 0], "further_charges_may_be_stable": true, "transition_levels": [{"charges": "+6/+4", "above_valence_band_eV": 0.45, "below_conduction_band_eV": 5.8}, {"charges": "+4/+2", "above_valence_band_eV": 1.88, "below_conduction_band_eV": 4.37}, {"charges": "+2/+1", "above_valence_band_eV": 2.09, "below_conduction_band_eV": 4.16}, {"charges": "+1/0", "above_valence_band_eV": 2.22, "below_conduction_band_eV": 4.04}], "formation_energy_with_fermi_level_at_valence_band_top_eV": {"+6": -5.01, "+5": -4.5, "+4": -4.11, "+3": -2.13, "+2": -0.34, "+1": 1.75, "0": 3.97, "-1": 10.42}, "formation_energy_with_fermi_level_in_mid_gap_eV": 3.97, "growth_for_these_energies": {"favours_the_defect": "most", "chemical_potentials_from_elements_at_0_K_eV": {"Se": 0.0, "O": -3.04}, "in_equilibrium_with": ["solid Al₂O₃ from the Materials Project", "solid Y₂O₂Se from the Materials Project"]}, "unpaired_electrons": {"+6": 0, "+4": 0, "+2": 0, "+1": 1, "0": 0}, "capture_of_a_carrier": {"charge_before": 1, "captures": "electron", "zero_phonon_line_eV": 4.03, "relaxation_energy_eV": 1.2, "mean_phonon_energy_meV": 64, "huang_rhys_factor": 18.7, "emission_peak_if_radiative_eV": 2.83, "emission_width_at_300_K_eV": 0.71}}, "bader_charges": {"method": "Bader's partition of r²SCAN's density in our DFT code, on VASP's structures and spins, in units of e. They are usually much smaller than formal charges.", "by_the_cell's_charge": {"+6": {"guest": 1.93, "atom_that_it_replaces": -1.64, "nearest_neighbours": [{"element": "O", "count": 3, "mean_charge": -1.31, "in_the_perfect_crystal": -1.64}]}, "+4": {"guest": 0.86, "atom_that_it_replaces": -1.64, "nearest_neighbours": [{"element": "O", "count": 2, "mean_charge": -1.33, "in_the_perfect_crystal": -1.64}]}, "+2": {"guest": -0.37, "atom_that_it_replaces": -1.64, "nearest_neighbours": [{"element": "O", "count": 1, "mean_charge": -1.33, "in_the_perfect_crystal": -1.64}]}, "+1": {"guest": -0.95, "atom_that_it_replaces": -1.64, "nearest_neighbours": [{"element": "Y", "count": 2, "mean_charge": 2.21, "in_the_perfect_crystal": 2.25}, {"element": "Al", "count": 2, "mean_charge": 2.56, "in_the_perfect_crystal": 2.59}, {"element": "O", "count": 1, "mean_charge": -1.48, "in_the_perfect_crystal": -1.64}]}, "0": {"guest": -1.43, "atom_that_it_replaces": -1.64, "nearest_neighbours": [{"element": "Y", "count": 2, "mean_charge": 2.19, "in_the_perfect_crystal": 2.25}, {"element": "Al", "count": 2, "mean_charge": 2.55, "in_the_perfect_crystal": 2.59}]}}}, "second_code": {"method": "Our DFT code repeated the stable states in r²SCAN as single points on VASP's structures and spins, with its own PAW files and its own energies of the elements. It then searched each for a lower electronic state, with the spin free and the atoms held. The structures, the band edges, any change in a larger supercell and any hydrogen-like estimate are taken from the first calculation, so those aren't checked.", "levels_above_valence_band": {"(+6/+4)": {"VASP_eV": 0.45, "dft_eV": 0.49, "difference_as_percent_of_the_gap": 0.7}, "(+4/+2)": {"VASP_eV": 1.88, "dft_eV": 1.92, "difference_as_percent_of_the_gap": 0.5}, "(+2/+1)": {"VASP_eV": 2.09, "dft_eV": 2.12, "difference_as_percent_of_the_gap": 0.5}, "(+1/0)": {"VASP_eV": 2.22, "dft_eV": 2.21, "difference_as_percent_of_the_gap": -0.1}}, "formation_energy_from_the_elements_in_mid_gap": {"VASP_eV": 7.14, "dft_eV": 7.01, "difference_as_percent": -1.9}, "search_by_charge": {"+6": "It found no state more than 0.05 eV lower.", "+4": "It found no state more than 0.05 eV lower.", "+2": "It found no state more than 0.05 eV lower.", "+1": "It found no state more than 0.05 eV lower.", "0": "It found no state more than 0.05 eV lower."}}, "g0w0": {"method": "Our DFT code ran G₀W₀ from r²SCAN, without spin–orbit coupling, on the host's own cell, with a k-mesh of 2×2×2, and on the defect's closed shells, with the supercell's 80 sites and one k-point. A closed shell's quasiparticle gives the level with the atoms held, and our own code corrects that for the cell's size, taking its charge as a point. VASP's energy of the relaxation that follows is added where an electron leaves, and subtracted where one arrives. A level that takes several electrons at once is the mean of its steps. These levels weren't converged in the cell's size or checked against measurements, and a d or f level can depend strongly on the functional from which G₀W₀ starts.", "host's_gap_eV": 7.38, "levels": {"(+6/+4)": {"r²SCAN's_level_as_percent_of_HSE06's_gap": 7, "G₀W₀'s_level_above_its_valence_band_eV": 0.74, "as_percent_of_its_gap": 10, "steps": [{"from_charge": 6, "to_charge": 5, "G₀W₀'s_level_with_the_atoms_held_eV": 3.8, "change_in_a_larger_supercell_eV": -0.06}, {"from_charge": 4, "to_charge": 5, "G₀W₀'s_level_with_the_atoms_held_eV": -0.25, "change_in_a_larger_supercell_eV": -0.1}]}, "(+4/+2)": {"r²SCAN's_level_as_percent_of_HSE06's_gap": 30, "G₀W₀'s_level_above_its_valence_band_eV": 2.17, "as_percent_of_its_gap": 29, "steps": [{"from_charge": 4, "to_charge": 3, "G₀W₀'s_level_with_the_atoms_held_eV": 4.6, "change_in_a_larger_supercell_eV": 0.06}, {"from_charge": 2, "to_charge": 3, "G₀W₀'s_level_with_the_atoms_held_eV": 0.15, "change_in_a_larger_supercell_eV": 0.02}]}, "(+2/+1)": {"r²SCAN's_level_as_percent_of_HSE06's_gap": 33, "G₀W₀'s_level_above_its_valence_band_eV": 2.62, "as_percent_of_its_gap": 35, "steps": [{"from_charge": 2, "to_charge": 1, "G₀W₀'s_level_with_the_atoms_held_eV": 4.67, "r²SCAN's_relaxation_energy_eV": 2.1, "change_in_a_larger_supercell_eV": 0.05}]}, "(+1/0)": {"r²SCAN's_level_as_percent_of_HSE06's_gap": 35, "G₀W₀'s_level_above_its_valence_band_eV": 2.56, "as_percent_of_its_gap": 35, "steps": [{"from_charge": 0, "to_charge": 1, "G₀W₀'s_level_with_the_atoms_held_eV": 1.65, "r²SCAN's_relaxation_energy_eV": 0.94, "change_in_a_larger_supercell_eV": -0.02}]}}}}, "HSE06": {"method": {"name": "HSE06 supercell at one k-point, with the atoms relaxed from where r²SCAN left them after a search in PBEsol, and corrected for its size, with r²SCAN's changes of energy in a larger supercell of 160 atoms", "program": "Our DFT code, after the semilocal runs in VASP 6.6.1, with our own scripts for the search, the relaxations and the size correction", "known_error": "As it's run here, against 18 measured levels of s and p elements on a site (13 in Si or Ge), this method was 0.08 eV off on average, or 9% of the gap (36% at worst), and mostly too high, where guessing mid-gap is 32% off. That passed our mark. The tests of the method as it's run here weren't blind: the calculation, and our rules for which values count, were refined after results on those cases had been seen, though nothing was fitted to them."}, "values": {"host_band_gap_eV": 6.28, "stable_charges": [6, 4, 2, 0], "further_charges_may_be_stable": true, "transition_levels": [{"charges": "+6/+4", "above_valence_band_eV": 0.49, "below_conduction_band_eV": 5.79}, {"charges": "+4/+2", "above_valence_band_eV": 1.97, "below_conduction_band_eV": 4.31}, {"charges": "+2/0", "above_valence_band_eV": 2.17, "below_conduction_band_eV": 4.11}]}}, "DD-RSH-CAM": {"method": {"name": "DD-RSH-CAM supercell at one k-point, with the atoms relaxed from where r²SCAN left them after a search in PBEsol, and corrected for its size, with r²SCAN's changes of energy in a larger supercell of 160 atoms", "program": "Our DFT code, after the semilocal runs in VASP 6.6.1, with our own scripts for the search, the relaxations and the size correction", "known_error": "As it's run here, against 16 measured levels of s and p elements on a site (13 in Si or Ge), this method was 0.10 eV off on average, or 10% of the gap (42% at worst), and mostly too high, where guessing mid-gap is 31% off. That passed our mark. It gave no value for 2 more. The tests of the method as it's run here weren't blind: the calculation, and our rules for which values count, were refined after results on those cases had been seen, though nothing was fitted to them."}, "values": {"host_band_gap_eV": 8.08, "stable_charges": [6, 4, 2, 0], "further_charges_may_be_stable": true, "transition_levels": [{"charges": "+6/+4", "above_valence_band_eV": 1.8, "below_conduction_band_eV": 6.28}, {"charges": "+4/+2", "above_valence_band_eV": 3.17, "below_conduction_band_eV": 4.91}, {"charges": "+2/0", "above_valence_band_eV": 3.32, "below_conduction_band_eV": 4.76}]}}}, "formation_energy_from_the_elements_in_mid_gap": {"about": "The guest comes from its element at 0 K, and any atom that it replaces returns to its own, so no compound limits their chemical potentials. The Fermi level is in the middle of HSE06's gap, and each method has its own lowest charge there. The elements have r²SCAN's structures and magnetic orders in each method, but for weak moments and moves worth under 0.05 eV, and any change that r²SCAN found in a larger supercell is added in each. Unless it's noted otherwise, the r²SCAN and rev-vdW-DF2 values are VASP's, shifted by our DFT code's difference from it on single points in r²SCAN. The HSE06 value comes from the same code and supercells as its levels, with no dispersion forces. The rev-vdW-DF2 value comes from single points in VASP on r²SCAN's structures and spins, at each charge within 0.5 eV of the lowest in r²SCAN. HSE06's and rev-vdW-DF2's formation energies haven't been checked against measurements.", "r²SCAN": {"program": "VASP, shifted towards our DFT code", "charge": 0, "energy_eV": 7.01}, "HSE06": {"program": "our DFT code", "charge": 0, "energy_eV": 6.69, "by_charge_with_fermi_level_at_valence_band_top_eV": {"+6": -2.58, "+4": -1.59, "+2": 2.35, "0": 6.69}}, "rev-vdW-DF2": {"program": "VASP, shifted towards our DFT code", "charge": 0, "energy_eV": 7.04}, "agreement": {"on_the_sign": "they agree", "spread_eV": 0.35, "spread_as_percent_of_the_mean_size": 5}}, "explaining_quantities": {"about": "These are for the first supercell, and the charges that came out stable, except those whose energy is only an estimate. Each functional relaxes from the last one's structure, and stops once it's predicted to gain under 8 meV more (16 in r²SCAN, after its first step), so distances may be a few hundredths of an Å off its own minimum, or still the last one's. One k-point can split bonds that should be equal, by as much as 6% for a soft centre in a narrow gap, and so a splitting of that size doesn't show a real distortion. A guest's move off its site may be false too. Orbitals are Kohn–Sham ones at the supercell's one k-point, which misses the band edges, and count from that functional's own valence-band top with no correction for the cell's charge, so they aren't transition levels. The nearest atoms needn't all be bonded.", "host_band_edges_on_r²SCAN's_structure_with_the_mean_potentials_aligned": {"r²SCAN": {"valence_band_top_eV": 0.0, "conduction_band_bottom_eV": 5.12}, "HSE06": {"valence_band_top_eV": -0.83, "conduction_band_bottom_eV": 5.42}}, "host_static_permittivity_in_r²SCAN_principal_values": [11.2, 11.2, 11.2], "r²SCAN": {"moments_and_shares": "within VASP's atomic spheres", "nearest_atoms_of_the_replaced_atom_Å": {"Al": [1.77, 1.92]}, "by_charge": {"+6": {"nearest_atoms_Å": {"O": [1.83, 1.89]}, "guest_off_its_site_Å": 1.2, "largest_move_of_a_host_atom_Å": 1.84, "the_cell's_moment_μB": 0, "highest_filled_orbital": {"eV": -0.12, "percent_on_the_guest": 0}, "lowest_empty_orbital": {"eV": 3.47, "percent_on_the_guest": 44}}, "+4": {"nearest_atoms_Å": {"O": [1.83]}, "guest_off_its_site_Å": 1.11, "largest_move_of_a_host_atom_Å": 1.4, "the_cell's_moment_μB": 0, "highest_filled_orbital": {"eV": 0.86, "percent_on_the_guest": 44}, "lowest_empty_orbital": {"eV": 3.56, "percent_on_the_guest": 47}}, "+2": {"nearest_atoms_Å": {"O": [1.87], "Al": [2.31]}, "guest_off_its_site_Å": 0.67, "largest_move_of_a_host_atom_Å": 0.67, "the_cell's_moment_μB": 0, "highest_filled_orbital": {"eV": 0.6, "percent_on_the_guest": 43}, "lowest_empty_orbital": {"eV": 2.99, "percent_on_the_guest": 40}}, "+1": {"nearest_atoms_Å": {"Al": [2.25, 2.36], "O": [2.44, 2.8], "Y": [2.64, 2.77]}, "guest_off_its_site_Å": 0.45, "largest_move_of_a_host_atom_Å": 0.59, "the_cell's_moment_μB": 1, "moment_on_the_guest_μB": 0.38, "highest_filled_orbital": {"eV": 0.79, "percent_on_the_guest": 44}, "lowest_empty_orbital": {"eV": 1.99, "percent_on_the_guest": 44}}, "0": {"nearest_atoms_Å": {"Al": [2.19, 2.29], "Y": [2.63, 2.67]}, "guest_off_its_site_Å": 0.3, "largest_move_of_a_host_atom_Å": 0.52, "the_cell's_moment_μB": 0, "highest_filled_orbital": {"eV": 1.43, "percent_on_the_guest": 46}, "lowest_empty_orbital": {"eV": 5.33, "percent_on_the_guest": 1}}}}, "HSE06": {"moments_and_shares": "Hirshfeld's and Voronoi's, in our DFT code", "nearest_atoms_of_the_replaced_atom_Å": {"Al": [1.77, 1.93]}, "by_charge": {"+6": {"nearest_atoms_Å": {"O": [1.84]}, "guest_off_its_site_Å": 1.21, "largest_move_of_a_host_atom_Å": 1.86, "the_cell's_moment_μB": 0, "highest_filled_orbital": {"eV": -0.11, "percent_on_the_guest": 1}, "lowest_empty_orbital": {"eV": 4.87, "percent_on_the_guest": 40}}, "+4": {"nearest_atoms_Å": {"O": [1.81]}, "guest_off_its_site_Å": 1.12, "largest_move_of_a_host_atom_Å": 1.39, "the_cell's_moment_μB": 0, "highest_filled_orbital": {"eV": 1.17, "percent_on_the_guest": 48}, "lowest_empty_orbital": {"eV": 5.02, "percent_on_the_guest": 45}}, "+2": {"nearest_atoms_Å": {"O": [1.84], "Al": [2.31]}, "guest_off_its_site_Å": 0.69, "largest_move_of_a_host_atom_Å": 0.67, "the_cell's_moment_μB": 0, "highest_filled_orbital": {"eV": 0.86, "percent_on_the_guest": 47}, "lowest_empty_orbital": {"eV": 4.39, "percent_on_the_guest": 41}}, "0": {"nearest_atoms_Å": {"Al": [2.19, 2.3], "Y": [2.64, 2.68]}, "guest_off_its_site_Å": 0.32, "largest_move_of_a_host_atom_Å": 0.53, "the_cell's_moment_μB": 0, "highest_filled_orbital": {"percent_on_the_guest": 52}, "lowest_empty_orbital": {"eV": 6.5, "percent_on_the_guest": 2}}, "-1": {"is_settled": false, "nearest_atoms_Å": {"Al": [2.19, 2.29], "Y": [2.63, 2.69]}, "guest_off_its_site_Å": 0.26, "largest_move_of_a_host_atom_Å": 0.52, "the_cell's_moment_μB": 1, "moment_on_the_guest_μB": 0.01, "highest_filled_orbital": {"eV": 5.5, "percent_on_the_guest": 1}, "lowest_empty_orbital": {"eV": 6.61, "percent_on_the_guest": 1}}}}, "DD-RSH-CAM": {"moments_and_shares": "Hirshfeld's and Voronoi's, in our DFT code", "nearest_atoms_of_the_replaced_atom_Å": {"Al": [1.92]}, "by_charge": {"+6": {"nearest_atoms_Å": {"O": [1.73, 1.75]}, "guest_off_its_site_Å": 1.22, "largest_move_of_a_host_atom_Å": 1.87, "the_cell's_moment_μB": 0, "highest_filled_orbital": {"eV": 0.02, "percent_on_the_guest": 2}, "lowest_empty_orbital": {"eV": 6.98, "percent_on_the_guest": 38}}, "+4": {"guest_off_its_site_Å": 1.17, "largest_move_of_a_host_atom_Å": 1.38, "the_cell's_moment_μB": 0, "highest_filled_orbital": {"eV": 1.64, "percent_on_the_guest": 53}, "lowest_empty_orbital": {"eV": 7.2, "percent_on_the_guest": 43}}, "+2": {"nearest_atoms_Å": {"O": [1.79], "Al": [2.29]}, "guest_off_its_site_Å": 0.73, "largest_move_of_a_host_atom_Å": 0.63, "the_cell's_moment_μB": 0, "highest_filled_orbital": {"eV": 1.3, "percent_on_the_guest": 51}, "lowest_empty_orbital": {"eV": 6.53, "percent_on_the_guest": 39}}, "0": {"nearest_atoms_Å": {"Al": [2.3], "Y": [2.64, 2.68]}, "guest_off_its_site_Å": 0.31, "largest_move_of_a_host_atom_Å": 0.52, "the_cell's_moment_μB": 0, "highest_filled_orbital": {"eV": 2.08, "percent_on_the_guest": 56}, "lowest_empty_orbital": {"eV": 8.3, "percent_on_the_guest": 2}}, "-1": {"is_settled": false, "nearest_atoms_Å": {"Al": [2.31], "Y": [2.65, 2.69]}, "guest_off_its_site_Å": 0.25, "largest_move_of_a_host_atom_Å": 0.52, "the_cell's_moment_μB": 1, "moment_on_the_guest_μB": 0.01, "highest_filled_orbital": {"eV": 6.07, "percent_on_the_guest": 1}, "lowest_empty_orbital": {"eV": 8.43, "percent_on_the_guest": 1}}}}}, "structure": {"host": {"relaxed_in": "r²SCAN", "relaxed_by": "our DFT code", "cell": {"a": 12.01}, "sites": [["Y", "24c", 0.125, 0, 0.25], ["Al", "16a", 0, 0, 0], ["Al", "24d", 0.375, 0, 0.25], ["O", "96h", 0.0307, 0.0504, 0.649]], "starting_structure": "a measured one from the Crystallography Open Database"}, "defect_in_r²SCAN": {"supercell_vectors_Å": [[6.005, 6.005, -6.005], [6.005, 6.005, 6.005], [6.005, -6.005, -6.005]], "the_16_nearest_atoms_from_the_guest_by_charge_Å": {"+6": [["O", 1.22, 0.65, 1.03], ["O", -0.67, -1.08, 1.31], ["O", -1.42, 1.15, 0.47], ["O", 1.43, -1.62, 0.04], ["Al", 1.07, -1.36, 1.82], ["O", 1.05, 1.92, -1.31], ["Y", -2.86, -0.74, 0.35], ["Al", -1.29, -0.59, -2.86], ["Al", -0.96, 2.4, 1.88], ["Y", -1.19, 2.73, -1.2], ["O", -0.63, -2.24, -2.21], ["Al", 1.81, 2.64, 0.35], ["O", 0.52, -0.2, -3.24], ["Al", 1.74, 0.92, -2.64], ["O", 0.04, 3.24, 0.7], ["O", -0.51, 1.22, 3.08]], "+4": [["O", 1.07, 0.14, 1.41], ["O", 0.85, 1.39, -0.84], ["Al", 1.64, 0.38, -2.19], ["O", 1.4, -2.34, 0.47], ["Al", 0.76, -1.79, 1.99], ["Y", -1.58, 2.26, -0.47], ["O", 0.37, -0.72, -2.72], ["O", -0.96, -1.6, 2.18], ["Al", -1.46, -1.11, -2.27], ["Al", 1.65, 2.14, 1.12], ["O", -0.16, 2.62, 1.34], ["O", -1.85, 0.73, -2.22], ["Y", -2.88, -1.03, 1.05], ["O", -2.6, 1.36, 1.39], ["O", 2.83, -0.67, -1.45], ["O", -0.81, -2.75, -1.63]], "+2": [["O", 1.27, 1.28, -0.49], ["Al", 0.86, -1.21, 1.77], ["Al", -0.99, -0.97, -2.02], ["Y", -1.22, 2.36, -0.27], ["O", 0.86, -0.63, -2.58], ["O", 1.86, 0.21, 2.08], ["O", -1.58, 0.88, -2.17], ["Al", 2.09, 0.44, -1.92], ["O", 1.8, -2.23, 0.72], ["Y", -2.51, -0.95, 1.3], ["O", -0.64, -1.61, 2.48], ["O", -0.35, -2.69, -1.42], ["O", 0.26, 2.63, 1.56], ["O", -2.22, 1.44, 1.62], ["O", -2.66, -1.26, -1.14], ["Al", 2.07, 2.04, 1.38]], "+1": [["Al", 1.01, -1.1, 1.69], ["Al", -0.81, -0.88, -2.03], ["O", 1.68, 1.68, -0.56], ["Y", -0.97, 2.44, -0.3], ["Y", -2.3, -0.86, 1.3], ["O", -1.4, 0.97, -2.22], ["O", 1.06, -0.5, -2.57], ["O", 2.03, 0.3, 2.02], ["O", -0.43, -1.55, 2.52], ["O", 1.99, -2.13, 0.69], ["Al", 2.27, 0.61, -1.86], ["O", -0.15, -2.62, -1.48], ["O", -2.02, 1.56, 1.61], ["O", -2.5, -1.2, -1.22], ["O", 0.45, 2.76, 1.55], ["Al", 2.26, 2.14, 1.26]], "0": [["Al", 1.07, -0.97, 1.64], ["Al", -0.71, -0.81, -2.02], ["Y", -0.79, 2.49, -0.3], ["Y", -2.18, -0.76, 1.34], ["O", 1.92, 1.93, -0.59], ["O", -1.29, 1.05, -2.24], ["O", 1.18, -0.39, -2.57], ["O", 2.13, 0.39, 2.0], ["O", -0.03, -2.56, -1.5], ["O", -2.43, -1.13, -1.28], ["O", -0.28, -1.48, 2.58], ["O", 2.09, -2.04, 0.71], ["O", -1.91, 1.68, 1.63], ["Al", 2.35, 0.74, -1.81], ["O", 0.57, 2.85, 1.55], ["Al", 2.38, 2.24, 1.21]]}}}, "notes": {"on all the methods": ["Charges from +6 to −2 were calculated, in a supercell of 80 atoms whose images lie 10.4 Å apart. There, at one mean-value k-point, away from Γ, VASP relaxed 171 defect structures with PBEsol, and then, with r²SCAN, the best at each charge that the defect held. A relaxation stops, often at its first step in the second functional, once it is predicted to gain under 4 meV more in the first or 8 meV in the second (16 after its first step), and that gain is counted. One that runs out of steps may have up to 50 meV left. The size correction (after Kumagai and Oba) uses a static permittivity of 11.2. Of the structures in PBEsol, 80 began from random distortions, at charges of +6, +5, +4, +3, +2, +1, 0 and −1, and one of these came to no usable end. Where PBEsol left other forms near the best there, the lowest few were relaxed in r²SCAN too. Last, 18 in PBEsol began from the best structure of a nearby charge. That stage, with its finds carried to nearby charges, lowered the first supercell's own state by 0.16 eV at +4 and 0.47 eV at +3.", "No charge more positive than +6 was calculated, though it may reach one, so a level may be missing, and the formation energy too high.", "An electron that might trap itself beside it wasn't sought.", "Only the nearest neighbours are listed, so longer bonds may be left out.", "Every value leaves out spin–orbit coupling, which in r²SCAN hardly changes the host's gap.", "The host was relaxed with its symmetry kept. On a coarser k-mesh that both codes took, VASP's gap with the supercell's PAW files differs from our DFT code's in HSE06 by +0.012 eV (+0.2%).", "DD-RSH-CAM's share of exact exchange comes from the electronic permittivity in r²SCAN, and wasn't made self-consistent. Fitted to the screening in the random-phase approximation on r²SCAN's bands, its inverse range is 1.45 Å⁻¹.", "The search can still miss a lower structure. In 91 settled defects of a random sample, twelve further random starting structures at each charge that they held lowered the least energy at some Fermi level by over 0.1 eV in 11, in r²SCAN's first supercell. The median of those falls was 0.4 eV (17% of the gap), and the largest 1.9 eV. Counting unstable charges too, 27 of 424 states fell by over 0.1 eV. This record's values include no such further random structures.", "At a charge of +4 and +3, the stage with random starts replaced the search's earlier state, for a gain of under 0.5 eV. That earlier state didn't go on to any larger supercell or hybrid, where it could be the lower. ", "To scale any error here, 0.1 eV is 1.6% of this crystal's gap in HSE06. The tests and other runs of ours that the methods' notes cite mostly used earlier builds of the programs."], "on r²SCAN": ["Aligned by the mean electrostatic potential, HSE06's valence-band top lies 0.83 eV below r²SCAN's, and its conduction-band bottom 0.31 eV above r²SCAN's, whose gap is 5.12 eV with the supercell's settings. Unless it is said below, a deep level stays put while those edges move, so its depth changes by that edge's shift.", "With r²SCAN, VASP also relaxed the states that are stable or nearly so in a larger supercell, of 160 atoms whose images lie 12.0 Å apart, and corrected them likewise. That changed their energies by −0.03 eV at +6, −0.09 eV at +5, −0.19 eV at +4, −0.13 eV at +3, −0.11 eV at +2, −0.06 eV at +1, −0.09 eV at 0 and −0.17 eV at −1. The results include those changes, while the structures and the relaxation that follows a capture are the first cell's. Any other charge takes the change of the nearest one that was repeated. Counting from the valence-band top, the first cell alone gave (+6/+4) at 0.53 eV; (+4/+2) at 1.84 eV; (+2/+1) at 2.04 eV; (+1/0) at 2.24 eV.", "The level (+6/+4) takes more than one electron at once, but there the charge +5 lies 0.06 eV higher, so near that a negative U isn't shown. The level (+4/+2) takes more than one electron at once, but there the charge +3 lies 0.09 eV higher, so near that a negative U isn't shown. No negative state was found to be stable in the gap (though the crossing (0/−1) lies only 0.20 eV inside the conduction band).", "At a charge of 0, it has 2 Al at 2.19 to 2.29 Å and 2 Y at 2.63 to 2.67 Å, where O had 2 Al at 1.77 to 1.92 Å and 2 Y at 2.31 to 2.44 Å, and lies 0.3 Å off the site. At a charge of +1, with one unpaired electron and 73% of the atoms' spin on one Se and one O, it has 2 Al at 2.25 to 2.36 Å, 1 O at 2.44 Å and 2 Y at 2.64 to 2.77 Å, where O had 2 Al at 1.77 to 1.92 Å and 2 Y at 2.31 to 2.44 Å, and lies 0.5 Å off the site. At a charge of +2, it has 1 O at 1.87 Å, where O had 2 Al at 1.77 to 1.92 Å and 2 Y at 2.31 to 2.44 Å (of which 2 Y are now 2.67 to 2.98 Å away and 2 Al are now 2.31 to 2.45 Å away), and lies 0.7 Å off the site.", "At a charge of +1 the defect can capture an electron from the conduction-band bottom, which frees 4.03 eV. The atoms then move, by 2.1 amu^½ Å in mass-weighted distance, and give 1.20 eV to phonons, so the emission peaks at 2.83 eV. Of that relaxation, 0.42 eV is the correction for the cell's size, mostly for the ions' polarisation beyond it. The motion and its forces are only those within the cell. By the forces that set off that motion, the phonons' mean energy is 64 meV, and so the Huang–Rhys factor is 19. That makes the band 0.65 eV wide at half its height in the cold, and 0.71 eV at 300 K. The two states' parabolas cross 1.7 eV up, which is the classical barrier to capture without light. Any error in HSE06's gap passes into these energies. Stiff modes rule the phonons' mean energy, so the Huang–Rhys factor is a lower bound. The electron is taken from its band's edge, though by this method it first traps itself in this crystal, by perhaps 0.25 eV, which would lower the zero-phonon line by as much. In our tests of an earlier version of this method in GaN, emission peaks were 0.15 to 0.9 eV too low, or 4 to 26% of its gap.", "At a charge of +6 the correction for the cell's size is 6.6 eV. It takes the charge as a point, and hasn't been tested here at so high a charge, so what rests on that state is less sure than usual.", "O₂ is taken as no richer than at 1000 K and 1 bar, and all else is at 0 K. With the Fermi level less than 1.03 eV above the valence-band top its energy is below zero, so it would form until it had pushed the Fermi level back.", "At a charge of −1, where it isn't stable, the last carriers may be the band's own, which only so small a cell holds near the defect. The size correction reaches 6.6 eV in the first supercell, so the energy at a charge of +6, +5, +4 and +3 is less sure. The level (+6/+4) lies inside r²SCAN's own valence band, and would leave the gap if it moved with that edge to HSE06's. By this method, the last hole at a charge of +6 is bound hardly more deeply, if at all, than one that traps itself in the perfect crystal, which gains 0.66 eV with its self-interaction avoided. So it may belong or pass to the host, and that charge may not be stable. The charge +1 is stable by only 0.06 eV, which is within this method's error, so it may not be stable at all. HSE06 often makes so wide a gap too narrow, by a few tenths of an eV or, in the widest, by over 2 eV, so levels may lie further from one edge or both than is given, and one just inside the true gap may be missed. The edges' error also passes into the formation energies of charged states, and of those with a shallow or localised carrier.", "The chemical potentials rest on energies at 0 K in r²SCAN, by our DFT code, of the elements, the host and any competing phases, each relaxed within its symmetry and searched for lower magnetic states in small cells. Those phases were picked from lists of known and predicted crystals by earlier calculations and learned potentials' estimates, so one may have been missed. Unmeasured cells that seem to be only the host with a little of the guest weren't counted.", "The formation energy depends only on the difference between the two chemical potentials, and other pairs may give the same.", "The potentials depend on a compound of which our lists have no measured structure. If it isn't really so stable, the defect would usually cost less."], "on HSE06": ["Our DFT code then relaxed the perfect cell and eight of the defect's structures in HSE06, on the same lattice. The perfect cell's atoms moved by up to 0.01 Å, which gained 0.02 eV, and the defect's structures were given the same moves beforehand. The valence-band top and the gap of 6.28 eV are HSE06's by our DFT code for the crystal's own cell, whose atoms were relaxed likewise, but on a k-mesh and with its symmetry kept. That widened the gap by 0.03 eV.", "A charge of −1 isn't counted, since its last carriers may belong to the host, and stay near the defect only in so small a cell. But it may be a real state of the defect.", "At each structure's end our DFT code searched for a lower electronic state, with the net spin free. The atoms were held in that search, so it can miss a state that is lower only once they have moved. For the states that count it found none more than 0.03 eV lower.", "With r²SCAN, VASP also relaxed the states that are stable or nearly so in a larger supercell, of 160 atoms whose images lie 12.0 Å apart, and corrected them likewise. That changed their energies by −0.03 eV at +6, −0.09 eV at +5, −0.19 eV at +4, −0.13 eV at +3, −0.11 eV at +2, −0.06 eV at +1, −0.09 eV at 0 and −0.17 eV at −1. HSE06 wasn't run in that cell, and its energies at those charges are given the same changes. Any other charge takes the change of the nearest one that was repeated.", "As the Fermi level rises through the gap, the defect's charge seems to go from +6 to +4, then +2, then 0, then −1. (+6/+4) lies 0.49 eV above the valence-band top and 5.79 eV below the conduction-band bottom. It takes more than one electron at once (negative U), and there the charge +5 lies 0.32 eV higher. (+4/+2) lies 1.97 eV above the valence-band top and 4.31 eV below the conduction-band bottom. It takes more than one electron at once (negative U), and there the charge +3 lies 0.19 eV higher. (+2/0) lies 2.17 eV above the valence-band top and 4.11 eV below the conduction-band bottom. It takes more than one electron at once, but there the charge +1 lies 0.07 eV higher, so near that a negative U isn't shown. (0/−1) isn't settled, and came out 6.18 eV above the valence-band top and 0.10 eV below the conduction-band bottom.", "Counting from the valence-band top, the study from r²SCAN's energies, in HSE06's gap of 6.25 eV on r²SCAN's structure, has (+6/+4) at 0.45 eV; (+4/+2) at 1.88 eV; (+2/+1) at 2.09 eV; (+1/0) at 2.22 eV.", "At a charge of 0, it has 2 Al at 2.19 to 2.30 Å and 2 Y at 2.64 to 2.68 Å, where O had 2 Al at 1.77 to 1.93 Å and 2 Y at 2.30 to 2.44 Å, and lies 0.3 Å off the site. At a charge of −1, with one unpaired electron and 65% of the atoms' spin on three Y, it has 2 Al at 2.19 to 2.29 Å and 2 Y at 2.63 to 2.69 Å, where O had 2 Al at 1.77 to 1.93 Å and 2 Y at 2.30 to 2.44 Å, and lies 0.3 Å off the site. At a charge of +2, it has 1 O at 1.84 Å, where O had 2 Al at 1.77 to 1.93 Å and 2 Y at 2.30 to 2.44 Å (of which 2 Y are now 2.68 to 3.01 Å away and 2 Al are now 2.31 to 2.45 Å away), and lies 0.7 Å off the site.", "The defect's own relaxation in HSE06 gained 0.05 eV at +6, 0.06 eV at +5, 0.05 eV at +4, 0.04 eV at +3, 0.03 eV at +2, 0.03 eV at +1, 0.01 eV at 0 and 0.09 eV at −1.", "The following capture's numbers are only for information, and aren't settled, since one of its two states isn't counted as stable. At a charge of +2 the defect can capture an electron from the conduction-band bottom, which frees 4.04 eV. The atoms then move, by 2.9 amu^½ Å in mass-weighted distance, and give 2.14 eV to phonons, so the emission peaks at 1.90 eV. Of that relaxation, 0.43 eV is the correction for the cell's size, mostly for the ions' polarisation beyond it. The motion and its forces are only those within the cell. By the forces that set off that motion, the phonons' mean energy is 65 meV, and so the Huang–Rhys factor is 33. That makes the band 0.88 eV wide at half its height in the cold, and 0.95 eV at 300 K. The two states' parabolas cross 0.42 eV up, which is the classical barrier to capture without light. Any error in HSE06's gap passes into these energies. This capture is at the level (+2/+1), 2.24 eV above the valence-band top and 4.04 eV below the conduction-band bottom. That isn't among the levels above, since the state at a charge of +1 misses being stable by 0.07 eV where it comes nearest. In that state, with one unpaired electron and 73% of the atoms' spin on one Se and one O, it has 2 Al at 2.25 to 2.37 Å, 1 O at 2.41 Å and 2 Y at 2.65 to 2.82 Å, where O had 2 Al at 1.77 to 1.93 Å and 2 Y at 2.30 to 2.44 Å, and lies 0.5 Å off the site.", "At a charge of +6 the correction for the cell's size is 5.2 eV. It takes the charge as a point, and hasn't been tested here at so high a charge, so what rests on that state is less sure than usual.", "In the study in r²SCAN, the last hole at a charge of +6 is bound hardly more deeply, if at all, than one that traps itself in the perfect crystal, which gains 0.66 eV with its self-interaction avoided. So it may belong or pass to the host, and that charge may not be stable. HSE06 often makes so wide a gap too narrow, by a few tenths of an eV or, in the widest, by over 2 eV, so levels may lie further from one edge or both than is given, and one just inside the true gap may be missed."], "on DD-RSH-CAM": ["Our DFT code then relaxed the perfect cell and eight of the defect's structures in DD-RSH-CAM, on the same lattice. The perfect cell's atoms moved by up to 0.02 Å, which gained 0.08 eV, and the defect's structures were given the same moves beforehand. The valence-band top and the gap of 8.08 eV are DD-RSH-CAM's by our DFT code for the crystal's own cell, whose atoms were relaxed likewise, but on a k-mesh and with its symmetry kept. That widened the gap by 0.01 eV. DD-RSH-CAM's share of exact exchange falls from 100% at short range to 29% at long range, which is the inverse of the crystal's electronic permittivity, and is half way between at 0.3 Å.", "A charge of −1 isn't counted, since its last carriers may belong to the host, and stay near the defect only in so small a cell. But it may be a real state of the defect.", "At each structure's end our DFT code searched for a lower electronic state, with the net spin free. The atoms were held in that search, so it can miss a state that is lower only once they have moved. For the states that count it found none more than 0.03 eV lower.", "With r²SCAN, VASP also relaxed the states that are stable or nearly so in a larger supercell, of 160 atoms whose images lie 12.0 Å apart, and corrected them likewise. That changed their energies by −0.03 eV at +6, −0.09 eV at +5, −0.19 eV at +4, −0.13 eV at +3, −0.11 eV at +2, −0.06 eV at +1, −0.09 eV at 0 and −0.17 eV at −1. DD-RSH-CAM wasn't run in that cell, and its energies at those charges are given the same changes. Any other charge takes the change of the nearest one that was repeated.", "As the Fermi level rises through the gap, the defect's charge seems to go from +6 to +4, then +2, then 0, then −1. (+6/+4) lies 1.80 eV above the valence-band top and 6.28 eV below the conduction-band bottom. It takes more than one electron at once (negative U), and there the charge +5 lies 0.58 eV higher. (+4/+2) lies 3.17 eV above the valence-band top and 4.91 eV below the conduction-band bottom. It takes more than one electron at once (negative U), and there the charge +3 lies 0.24 eV higher. (+2/0) lies 3.32 eV above the valence-band top and 4.76 eV below the conduction-band bottom. It takes more than one electron at once (negative U), and there the charge +1 lies 0.14 eV higher. (0/−1) isn't settled, and came out 7.43 eV above the valence-band top and 0.65 eV below the conduction-band bottom.", "Counting from the valence-band top, the study from r²SCAN's energies, in HSE06's gap of 6.3 eV, has (+6/+4) at 0.45 eV; (+4/+2) at 1.88 eV; (+2/+1) at 2.09 eV; (+1/0) at 2.22 eV. That puts (+6/+4) 5.80 eV, (+4/+2) 4.37 eV, (+2/+1) 4.16 eV and (+1/0) 4.03 eV below HSE06's conduction-band bottom.", "The defect's own relaxation in DD-RSH-CAM gained 0.27 eV at +6, 0.22 eV at +5, 0.20 eV at +4, 0.13 eV at +3, 0.13 eV at +2, 0.06 eV at +1, 0.04 eV at 0 and 0.21 eV at −1.", "The following capture's numbers are only for information, and aren't settled, since one of its two states isn't counted as stable. At a charge of +2 the defect can capture an electron from the conduction-band bottom, which frees 4.62 eV. The atoms then move, by 3.1 amu^½ Å in mass-weighted distance, and give 2.43 eV to phonons, so the emission peaks at 2.19 eV. Of that relaxation, 0.43 eV is the correction for the cell's size, mostly for the ions' polarisation beyond it. The motion and its forces are only those within the cell. By the forces that set off that motion, the phonons' mean energy is 66 meV, and so the Huang–Rhys factor is 37. That makes the band 0.94 eV wide at half its height in the cold, and 1.02 eV at 300 K. The two states' parabolas cross 0.49 eV up, which is the classical barrier to capture without light. Any error in DD-RSH-CAM's gap passes into these energies. This capture is at the level (+2/+1), 3.46 eV above the valence-band top and 4.62 eV below the conduction-band bottom. That isn't among the levels above, since the state at a charge of +1 misses being stable by 0.14 eV where it comes nearest.", "At a charge of +6 the correction for the cell's size is 5.0 eV. It takes the charge as a point, and hasn't been tested here at so high a charge, so what rests on that state is less sure than usual.", "In the study in r²SCAN, the last hole at a charge of +6 is bound hardly more deeply, if at all, than one that traps itself in the perfect crystal, which gains 0.66 eV with its self-interaction avoided. So it may belong or pass to the host, and that charge may not be stable. In our tests on oxides of Zn, Cd or main-group metals, DD-RSH-CAM's gap was usually wider than the measured one, in nine of them by 0.7 eV on average. So this gap may be too wide, and levels may lie nearer one edge or both than is given."]}, "run_times": ["HSE06 single point, with a search for lower states, in our DFT code, 2 runs (80 atoms): 205 to 245 s each on 8 vCPUs (AMD EPYC).", "HSE06 relaxation, with a search for lower states, in our DFT code, 9 runs (80 atoms): 130 to 1,000 s each on 8 vCPUs (AMD EPYC, Intel Xeon).", "HSE06 band edges of the host in our DFT code (80 atoms): 66 s on 16 vCPUs (AMD EPYC).", "HSE06 relaxation of the host's own cell in our DFT code (80 atoms): 94 s on 8 vCPUs (AMD EPYC).", "HSE06 band edges of the host in our DFT code (80 atoms): 434 s on 8 vCPUs (Intel Xeon).", "DD-RSH-CAM single point, with a search for lower states, in our DFT code, 2 runs (80 atoms): 325 to 459 s each on 8 vCPUs (AMD EPYC).", "DD-RSH-CAM relaxation, with a search for lower states, in our DFT code, 9 runs (80 atoms): 237 to 3,771 s each on 8 vCPUs (AMD EPYC, Intel Xeon).", "DD-RSH-CAM band edges of the host in our DFT code (80 atoms): 80 s on 16 vCPUs (AMD EPYC).", "DD-RSH-CAM relaxation of the host's own cell in our DFT code (80 atoms): 570 s on 8 vCPUs (Intel Xeon).", "DD-RSH-CAM band edges of the host in our DFT code (80 atoms): 540 s on 8 vCPUs (Intel Xeon).", "HSE06 single point of a reference in our DFT code, 2 runs (2 to 3 atoms): 10 to 26 s each on 8 vCPUs (AMD EPYC).", "r²SCAN single point, with a search for lower states, in our DFT code, 6 runs (80 atoms): 47 to 145 s each on 8 vCPUs (AMD EPYC, Intel Xeon).", "r²SCAN single point of a reference in our DFT code, 2 runs (2 to 3 atoms): 4 to 9 s each on 8 vCPUs (AMD EPYC).", "G₀W₀ of the host in our DFT code (80 atoms): 156 s on 16 vCPUs (Intel Xeon).", "G₀W₀ of a doped supercell in our DFT code, 4 runs (80 atoms): 47 to 63 s each on 16 vCPUs (AMD EPYC)."]}